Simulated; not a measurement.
{"formula": "Y4AlGe8", "space_group": "Pmm2", "property": "Bader charges", "method": {"name": "r²SCAN, with Bader's analysis of the density", "program": "our DFT code", "known_error": "In our tests on over 100 crystals, our DFT code's and VASP's mean charges of an element differed by 0.01 e in the median, and by about 0.3 e at most, in perchlorates, where our DFT code's match a calculation with all the electrons."}, "notes": ["Sites are numbered by element in the order of the structure's list, and are given only where an element's atoms differ by 0.05 e or more.", "A Bader charge is not an oxidation state: in a salt it's usually smaller, and in an alloy it also counts how the atoms share the space.", "Our own script averages the atoms' charges, and gives any maximum of the density on a bond between two like atoms of a non-metal or metalloid to those atoms.", "Electrons between the atoms, as in an electride, count as an atom's unless the density has a maximum there."], "structure": {"cell": {"a": 3.973, "b": 4.157, "c": 16.512}, "sites": [["Y", "1a", 0, 0, 0], ["Y", "1b", 0, 0.5, 0.4855], ["Y", "1c", 0.5, 0, 0.2058], ["Y", "1d", 0.5, 0.5, 0.6954], ["Al", "1a", 0, 0, 0.7703], ["Ge", "1a", 0, 0, 0.3493], ["Ge", "1a", 0, 0, 0.6248], ["Ge", "1b", 0, 0.5, 0.1529], ["Ge", "1b", 0, 0.5, 0.8581], ["Ge", "1c", 0.5, 0, 0.5257], ["Ge", "1c", 0.5, 0, 0.8608], ["Ge", "1d", 0.5, 0.5, 0.0549], ["Ge", "1d", 0.5, 0.5, 0.342]], "relaxed_in": "r²SCAN", "starting_structure": "a calculated one from the Materials Project"}, "values": {"mean_charges_e": {"Y": 1.63, "Al": 1.55, "Ge": -1.01}, "charges_of_unlike_sites_e": {"Y1": 1.67, "Y2": 1.6, "Y3": 1.64, "Y4": 1.6, "Ge1": -0.66, "Ge2": -1.65, "Ge3": -0.96, "Ge4": -1.08, "Ge5": -0.76, "Ge6": -1.2, "Ge7": -1.09, "Ge8": -0.67}, "mean_basin_volumes_Å3": {"Y": 16.0, "Al": 8.5, "Ge": 25.0}}, "ground_state": {"method": "r²SCAN", "program": "our DFT code", "energy_above_hull_meV_per_atom": 69, "magnetic_order": "none"}, "run_times": {"this_property": ["Our DFT code, r²SCAN single point with Bader charges (13 atoms, 324 k-points): 27 s on 16 vCPUs (Intel Xeon)."]}}